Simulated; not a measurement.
{"formula": "CaIn5S8", "space_group": "F-43m", "property": "Bader charges", "method": {"name": "r²SCAN+rVV10, with Bader's analysis of the density", "program": "our DFT code", "known_error": "In our tests on over 100 crystals, our DFT code's and VASP's mean charges of an element differed by 0.01 e in the median, and by about 0.3 e at most, in perchlorates, where our DFT code's match a calculation with all the electrons."}, "notes": ["Sites are numbered by element in the order of the structure's list, and are given only where an element's atoms differ by 0.05 e or more.", "A Bader charge is not an oxidation state: in a salt it's usually smaller, and in an alloy it also counts how the atoms share the space.", "Our own script averages the atoms' charges, and gives any maximum of the density on a bond between two like atoms of a non-metal or metalloid to those atoms.", "Electrons between the atoms, as in an electride, count as an atom's unless the density has a maximum there."], "structure": {"cell": {"a": 11.074}, "sites": [["Ca", "4a", 0, 0, 0], ["In", "4c", 0.25, 0.25, 0.25], ["In", "16e", 0.6266, 0.6266, 0.6266], ["S", "16e", 0.3848, 0.3848, 0.3848], ["S", "16e", 0.8625, 0.8625, 0.8625]], "relaxed_in": "r²SCAN+rVV10", "starting_structure": "a calculated one from the Alexandria database"}, "values": {"mean_charges_e": {"Ca": 1.51, "In": 1.36, "S": -1.04}, "charges_of_unlike_sites_e": {"In1": 1.13, "In2": 1.42, "S1": -0.98, "S2": -1.11}, "mean_basin_volumes_Å3": {"Ca": 15.2, "In": 17.3, "S": 29.8}}, "ground_state": {"method": "r²SCAN+rVV10", "program": "our DFT code", "energy_above_hull_meV_per_atom": 73, "magnetic_order": "none"}, "notes_on_the_results": {"notes": ["The remaining notes are on the crystal's structure and ground state.", "The ground state's Fermi level lies about 1.6 eV above a gap of about 0.9 eV, with 1 electron between them for every 14 atoms."]}, "run_times": {"this_property": ["Our DFT code, r²SCAN+rVV10 single point with Bader charges (14 atoms, 7×7×7 k-mesh): 40 s on 4 vCPUs (AMD EPYC)."]}}